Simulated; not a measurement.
{"formula": "Fe4Rh5Pt", "space_group": "P4/mmm", "property": "magnetic ground state among collinear orders", "method": {"name": "r²SCAN", "program": "dft", "known_error": "On metals of V to Ni other than oxides and halides in our tests, it told rightly whether a magnet has a net moment or is an antiferromagnet in 82 of 96, made strong magnets' net moments 14% too large on average, and gave moments to 13 of 22 that have no magnetic order. Its competing phases and elements may have used any of our builds. Put on one zero, their energies agreed within 0.13 meV per atom in nine of ten, but about one magnetic run in fifty ended in another state."}, "notes": ["The moments are spins alone, and a site's is that within a sphere whose radius is about 0.4 of its atom's shortest bond.", "A label such as Fe1 counts that element's sites, in the structure's order.", "The values with spin–orbit coupling rest on a further run, with no atom moved and the spins started along c. All the others leave it out.", "Moments that are too large can reverse the polarisation's sign, as they do in iron.", "r²SCAN puts the magnetic metals Cr, Fe and Co too low in energy beside many of their compounds, so one that has been made can seem unstable, most of all where that element is among its competing phases.", "In our tests r²SCAN made most magnetic metals' net moments too large, a few by over half. A weak moment can be several times too large, and even a large one may not be real.", "The magnetic orders were compared without spin–orbit coupling, which is strong on Rh, and can change which is lowest."], "caution": "Some of these results are doubtful; see the notes after them.", "values": {"magnetic_order": "ferromagnetic", "kind_of_order_is_decided_in_this_method": true, "net_moment_μB_per_formula_unit": 19.16, "magnetisation_T": 1.63, "site_moments_μB": {"Fe1": 3.45, "Fe2": 3.38, "Rh1": 1.11, "Rh2": 1.11, "Rh3": 1.09, "Pt": 0.42}, "spin_polarisation_at_fermi_level_percent": -59, "with_spin_orbit": {"sizes_of_spin_moments_μB": {"Fe": 3.4, "Rh": 1.07, "Pt": 0.35}, "net_spin_moment_μB_per_formula_unit": 18.88}, "without_it_on_the_same_k_points": {"sizes_of_spin_moments_μB": {"Fe": 3.4, "Rh": 1.08, "Pt": 0.38}, "net_spin_moment_μB_per_formula_unit": 18.95}, "list_of_orders": [{"order": "parallel spins", "energy_meV_per_magnetic_atom": 0}, {"order": "spins opposed in none of the Fe1–Fe1 pairs at 2.97 Å, none at 3.04 Å, none of the Fe1–Fe2 pairs at 3.04 Å and all of the Fe2–Fe2 pairs at 6.44 Å", "energy_meV_per_magnetic_atom": 15.8}, {"order": "spins opposed in none of the Fe1–Fe1 pairs at 2.97 Å, all at 3.04 Å, none of the Fe1–Fe2 pairs at 3.04 Å and none of the Fe2–Fe2 pairs at 6.44 Å", "energy_meV_per_magnetic_atom": 63}, {"order": "spins opposed in all of the Fe1–Fe1 pairs at 2.97 Å, all at 3.04 Å, all of the Fe1–Fe2 pairs at 3.04 Å and none of the Fe2–Fe2 pairs at 6.44 Å", "energy_meV_per_magnetic_atom": 162}]}, "structure": {"cell": {"a": 2.969, "c": 15.566}, "sites": [["Fe", "2g", 0, 0, 0.0976], ["Fe", "2g", 0, 0, 0.2932], ["Rh", "1c", 0.5, 0.5, 0], ["Rh", "2h", 0.5, 0.5, 0.1929], ["Rh", "2h", 0.5, 0.5, 0.3815], ["Pt", "1b", 0, 0, 0.5]], "relaxed_in": "r²SCAN", "starting_structure": "a calculated one from the Alexandria database"}, "ground_state": {"method": "r²SCAN", "program": "dft", "energy_above_hull_meV_per_atom": 41}, "notes_on_the_results": {"notes": ["By their coarse meshes of k-points, the list's energies can be several meV off.", "The polarisation is averaged over about 0.1 eV, and is negative since it favours the minority spin.", "The crystal's relaxation moved far from the starting structure.", "This is the lowest state found from 33 collinear starts. The list's distances and energies, per Fe, are from rougher runs with fewer k-points, on the structure relaxed from parallel spins. With the two compared states relaxed and with the full k-points, the best other state lies 10.7 meV per Fe higher. The list leaves out further states, from +71 up."]}}